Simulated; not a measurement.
{"formula": "CoP3", "space_group": "Im-3", "property": "point defect", "of": {"defect": "N on P's site"}, "method": {"name": "HSE06 supercell at one k-point, with the atoms held where r²SCAN left them after a search in PBEsol, and corrected for its size", "program": "VASP 6.6.1, with our DFT code for the band gap and the permittivities, and pydefect 0.10.1 for the correction", "known_error": "This sort of defect wasn't checked systematically, but donors' levels deeper than 0.1 eV were 0.3 eV from measured ones on average, and anion vacancies' 0.5 eV; those tests had no host whose gap r²SCAN closes."}, "notes": ["Charges from +2 to −2 were calculated, in a supercell of 64 atoms whose images lie 10.9 Å apart. There, at one mean-value k-point, away from Γ, VASP relaxed 15 defect structures with PBEsol, and then, with r²SCAN, the best at each charge that the defect held. A relaxation stops, often at its first step in the second functional, once it is predicted to gain under 4 meV more in the first or 8 meV in the second, and that gain is counted. One that runs out of steps may have up to 50 meV left. The size correction (after Kumagai and Oba) uses a static permittivity of 16.8, from our DFT code's perturbation theory with r²SCAN. That functional gives this crystal next to no gap, so the permittivity is a rough one, from a coarse k-mesh that avoids the points of high symmetry, and with the response to a field in HSE06.", "VASP then ran HSE06 on one of the defect's structures and on the perfect cell, with the atoms held. Those are the states that were stable in r²SCAN or might become so, and the hybrid hasn't tested any other charge. The valence-band top is the perfect cell's highest level, moved by r²SCAN's step from its k-point to the true top, and the gap of 0.2 eV is HSE06's by our DFT code.", "An electron that might trap itself beside it wasn't sought. Only the nearest neighbours are listed, so longer bonds may be left out.", "HSE06 may make the gap of a non-magnetic compound of Co far too wide, as it does pyrite's by over 1 eV, so levels may lie nearer one edge or both than is given."], "caution": "Some of these results are doubtful; see the notes after them.", "structure": {"cell": {"a": 7.69}, "sites": [["Co", "8c", 0.25, 0.25, 0.25], ["P", "24g", 0, 0.1455, 0.3478]], "relaxed_in": "r²SCAN", "starting_structure": "a measured one from the Crystallography Open Database"}, "values": {"host_band_gap_eV": 0.19, "stable_charges": [0], "transition_levels": []}, "ground_state": {"method": "r²SCAN", "program": "our DFT code", "energy_above_hull_meV_per_atom": 0, "magnetic_order": "none"}, "notes_on_the_results": {"notes": ["The defect is neutral at every Fermi level, with no level found in the gap. No positive state was found to be stable in the gap. No negative state was found to be stable in the gap.", "Counting from the valence-band top, the study from r²SCAN's energies, in the same gap, has no level in the gap.", "At a charge of 0, it has 2 P at 1.83 to 1.90 Å and 2 Co at 2.32 Å, where P had 2 Co at 2.22 Å and 2 P at 2.24 to 2.34 Å, and lies 0.3 Å off the site.", "In r²SCAN the crystal's bands meet or nearly do, so its step to the valence-band top is rough.", "The remaining notes are on the crystal's structure and ground state.", "The ground state's bands, in r²SCAN, touch or overlap only slightly, and that functional can close a real gap."]}, "run_times": {"this_property": ["Our DFT code, r²SCAN single point (16 atoms, 4×4×4 k-mesh): 7 s on 4 vCPUs (AMD EPYC).", "Our DFT code, HSE06 single point with band energies, 2 runs (16 atoms, 4×4×4 k-mesh): 35 s (bands at 1 k-point) and 47 s (bands at 2 k-points) on 16 vCPUs (AMD EPYC).", "Our DFT code, r²SCAN single point with band energies (16 atoms, 5×5×5 k-mesh, bands at 4 k-points): 6 s on 4 vCPUs (AMD EPYC).", "Our DFT code, r²SCAN DFPT permittivity and Born charges with their ground state (16 atoms, 32 k-points): 5.9 min on 4 vCPUs (AMD EPYC).", "Our DFT code, HSE06 DFPT permittivity and Born charges with their ground state (16 atoms, 32 k-points): 19 min on 16 vCPUs (AMD EPYC).", "Our DFT code, r²SCAN DFPT Γ-point phonons with their ground state (16 atoms, 32 k-points): 17 min on 16 vCPUs (AMD EPYC).", "pydefect, finite-size charge corrections, 12 runs: 2 to 5 s each on 4 vCPUs, summing to 37 s.", "Its runs, timed or not, include those on the perfect crystal, and the semilocal search for the defect's structures."]}}